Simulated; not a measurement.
{"formula": "SrTiO3", "space_group": "I4/mcm", "property": "surface energy and band edges", "of": {"face": "(1 0 1)", "termination": "half a plane of SrO3, with Ti at 1.09 Å, SrO3 at 2.22 Å and Ti at 3.34 Å beneath it as cut"}, "method": {"name": "r²SCAN on a slab, with HSE06 for the band edges that are marked so", "program": "dft", "known_error": "In our tests on ten faces, ionisation energies were on average 0.4 eV off in HSE06 and 0.8 in r²SCAN, and up to 1.1 and 1.7 too low (MgO), and seven faces' affinities 0.3 and 0.4 eV off on average, and up to 0.9 and 1.2; the surface energy is untested."}, "notes": ["The cut leaves half of one plane on each side, and a face that ends in a whole plane can have very different values.", "The cut breaks 30.3 Sr–O (2.67 to 2.86 Å) and 11.4 Ti–O (1.96 Å) bonds per nm², for the two new faces together.", "The slab is bare and stoichiometric. A learned potential (PET-OMat) chose its cut and starting positions, from which r²SCAN relaxed it, with its middle held. A reconstruction may have been missed.", "The remaining notes are on the crystal's structure and ground state.", "The gap in r²SCAN is typically 20 to 30% too narrow, by our tests."], "caution": "Some of these results are doubtful; see the notes after them.", "structure": {"cell": {"a": 5.518, "c": 7.827}, "sites": [["Sr", "4b", 0, 0.5, 0.25], ["Ti", "4c", 0, 0, 0], ["O", "4a", 0, 0, 0.25], ["O", "8h", 0.2333, 0.7333, 0]], "relaxed_in": "r²SCAN", "starting_structure": "a calculated one from the Open Quantum Materials Database", "slab": {"atoms": 100, "thickness_A": 22.5, "surface_cell": {"a": 5.52, "b": 9.58, "gamma": 90.0}}}, "values": {"surface_energy_J_per_m2": 1.4, "ionisation_energy_eV": 6.17, "electron_affinity_eV": 3.86, "ionisation_energy_hse06_eV": 6.91, "electron_affinity_hse06_eV": 3.52, "gap_at_face_eV": 2.31, "tensile_surface_stress_averaged_over_directions_N_per_m": -0.9, "outer_atoms_move_out_from_slab_middle_A": {"O": {"least": -0.25, "greatest": 0.4}, "Sr": 0.07}}, "measured": ["Measured on SrTiO3 (Pm-3m): electron affinity 3.9 eV.", "Measured on SrTiO3 (cubic perovskite, Pm-3m): ionisation energy 7.5 eV ((001) face, photoelectron spectroscopy)."], "ground_state": {"method": "r²SCAN", "program": "dft", "energy_above_hull_meV_per_atom": 0, "magnetic_order": "none"}, "notes_on_the_results": {"notes": ["Relaxing moves O atoms by up to 1.5 Å, so the values are of a face that has rearranged, and may no longer end as it was cut.", "The remaining notes are on the crystal's structure and ground state.", "The crystal's relaxation began in space group Cmcm with 20 atoms in the primitive cell, and ended within 0.03 Å of the higher symmetry of space group I4/mcm."]}, "run_times": {"this_property": ["The learned potential PET-OMat, first guess at the structure, which DFT may not use (10 atoms): 10 s on 4 vCPUs (AMD EPYC).", "The learned potential PET-OMat, screening and relaxations of candidate slabs, 3 runs (at most 128 atoms): from 46 s (1 face) to 16 min (12 faces) on 16 vCPUs (AMD EPYC), summing to 19 min.", "r²SCAN relaxation in a fixed cell, 5 runs (cell with vacuum): from 18 s (40 atoms, 9 k-points, 7 steps) to 1.9 min (100 atoms, 6 k-points, 11 steps) on 16 vCPUs (AMD EPYC), summing to 4.0 min.", "r²SCAN relaxation in a fixed cell (30 atoms, 9 k-points, cell with vacuum, 5 steps): 30 s on 4 vCPUs (AMD EPYC).", "r²SCAN single point, 9 runs: from 7 s (10 atoms, 108 k-points) to 47 s (50 atoms, 16 k-points, cell with vacuum) on 4 vCPUs (AMD EPYC), summing to 3.7 min.", "r²SCAN single point, 5 runs (cell with vacuum): from 26 s (50 atoms, 36 k-points) to 91 s (100 atoms, 12 k-points) on 16 vCPUs (AMD EPYC), summing to 3.5 min.", "r²SCAN single point with band energies, 3 runs (cell with vacuum): from 41 s (60 atoms, 12 k-points, bands at 22 k-points) to 4.7 min (100 atoms, 12 k-points, bands at 18 k-points) on 16 vCPUs (AMD EPYC), summing to 6.2 min.", "r²SCAN single point with band energies (10 atoms, 75 k-points, bands at 1 k-point): 6 s on 4 vCPUs (AMD EPYC).", "HSE06 single point with band energies (10 atoms, 75 k-points, bands at 3 k-points): 13 s on 16 vCPUs (AMD EPYC).", "HSE06 single point, 3 runs (cell with vacuum): from 2.0 min (30 atoms, 9 k-points) to 46 min (60 atoms, 6 k-points) on 16 vCPUs (AMD EPYC), summing to 51 min.", "Together these used 23 vCPU-hours.", "These runs were for 3 cuts of its faces together."]}}